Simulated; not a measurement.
{"formula": "ZnBe2Te3", "space_group": "Cc", "property": "relaxed structure and formation energy", "method": {"name": "r²SCAN", "program": "our DFT code", "known_error": "On compounds other than oxides and halides in our tests, it missed measured formation enthalpies by 0.06 eV per atom and volumes by 1.6% on average. Its competing phases and elements may have used one too. Put on one zero, their energies agreed within 0.13 meV per atom in nine of ten, but about one magnetic run in fifty ended in another state."}, "notes": ["A learned potential took the relaxation's first steps, and DFT finished it. No distortion of lower symmetry was looked for, except any that an order of spins or orbitals brings, so the crystal may be unstable against one.", "The values with spin–orbit coupling rest on a further run, with no atom moved. All the others leave it out. In our tests on six compounds, our DFT code and VASP differed by 0.01 eV per atom on average in the coupling's effect on the formation energy.", "The hull is built from a list of measured and predicted phases of these elements, in the same method. Most of those were relaxed by a learned potential and then loosely by DFT, which in a few left the potential's cell as it was.", "A label such as Be1 counts that element's sites, in the structure's order.", "The formation energy is relative to hcp Zn, hcp Be and trigonal Te.", "Our list of phases has no other structure of this formula, so none was compared.", "The gap in r²SCAN is typically 20 to 30% too narrow, by our tests.", "With spin–orbit coupling a gap in r²SCAN is usually too narrow, so it needn't be nearer the real one than the gap without."], "structure": {"cell": {"a": 7.108, "b": 12.336, "c": 7.1, "beta": 109.23}, "sites": [["Zn", "4a", 0, 0.0858, 0], ["Be", "4a", 0.0001, 0.4168, 0.0009], ["Be", "4a", 0.0013, 0.2538, 0.5014], ["Te", "4a", 0.1082, 0.4181, 0.3688], ["Te", "4a", 0.1328, 0.26, 0.8704], ["Te", "4a", 0.1368, 0.0931, 0.39]], "relaxed_in": "r²SCAN", "before_relaxation": {"source": "a calculated one from the Alexandria database", "space_group": "Cc", "cell": {"a": 7.139, "b": 12.392, "c": 7.129, "beta": 109.2}, "sites": [["Zn", "4a", 0, 0.0862, 0], ["Be", "4a", 0.0006, 0.4168, 0.0011], ["Be", "4a", 0.0018, 0.254, 0.5017], ["Te", "4a", 0.1064, 0.4181, 0.3682], ["Te", "4a", 0.1342, 0.2612, 0.87], ["Te", "4a", 0.1385, 0.094, 0.3917]]}}, "values": {"formation_energy_eV_per_atom": -0.49, "energy_above_hull_meV_per_atom": 10, "cohesive_energy_eV_per_atom": 3.14, "band_gap_eV": 2.39, "gap_is_direct": false, "least_direct_gap_eV": 2.78, "density_g_per_cm3": 5.27, "volume_Å3_per_atom": 24.49, "magnetic_order": "none", "formation_energy_with_spin_orbit_eV_per_atom": -0.479, "band_gap_with_spin_orbit_eV": 2.12, "least_direct_gap_with_spin_orbit_eV": 2.5, "dimensions_of_bonding": 3, "is_polar": true, "nearest_neighbours_Å": {"Be–Te": 2.44, "Zn–Te": 2.62}, "neighbours": {"Zn": "4 Te (1 at 2.62 and 3 at 2.63 Å) [ZnTe₄ tetrahedron]", "Be1": "4 Te (1 at 2.44, 1 at 2.46 and 2 at 2.47 Å) [BeTe₄ tetrahedron, angles 106 to 112°]", "Be2": "4 Te (1 at 2.45, 1 at 2.46 and 2 at 2.48 Å) [BeTe₄ tetrahedron]", "Te1": "3 Be (1 at 2.46 and 2 at 2.47 Å) and 1 Zn at 2.63 Å", "Te2": "3 Be (1 at 2.46 and 2 at 2.48 Å) and 1 Zn at 2.63 Å", "Te3": "2 Be at 2.44 and 2.45 Å and 2 Zn at 2.62 and 2.63 Å"}, "lowest_mixture_of_other_formulas": [{"formula": "BeTe", "space_group": "F-43m", "share_of_atoms": 0.667, "formation_energy_eV_per_atom": -0.465, "structure_is_from": "the Materials Project"}, {"formula": "ZnTe", "space_group": "F-43m", "share_of_atoms": 0.333, "formation_energy_eV_per_atom": -0.568, "structure_is_from": "the Materials Project"}], "energy_above_that_mixture_meV_per_atom": 10}, "notes_on_the_results": {"notes": ["Through its 4 Te, Zn shares corners with 2 Zn (Zn–Te–Zn 104°) and 10 Be. Through its 4 Te, each Be shares corners with 5 Zn and 7 Be (Be–Te–Be 111 to 115°).", "No moments survive from a start with parallel spins.", "The band gap is indirect, from Γ to a point near k = (0.17, 1, −0.17). The least direct gap lies at the zone-boundary point k = (0, 1, 0). Here k is in the reciprocal axes of the conventional cell."]}, "run_times": {"relaxation_and_ground_state": ["The learned potential PET-MAD, first guess at the structure, which DFT may not use (12 atoms): 20 s on 4 vCPUs (AMD EPYC).", "Our DFT code, r²SCAN single point, 3 runs (12 atoms): from 14 s (36 k-points, spin-polarised) to 36 s (3×3×3 k-mesh) on 4 vCPUs (AMD EPYC), summing to 68 s.", "Our DFT code, r²SCAN relaxation (12 atoms, 36 k-points, 4 steps): 13 s on 4 vCPUs (AMD EPYC).", "Our DFT code, r²SCAN single point with band energies, 2 runs (12 atoms, 36 k-points): 18 s (bands at 37 k-points) and 24 s (bands at 65 k-points) on 4 vCPUs (Intel Xeon 6975P-C).", "Our DFT code, r²SCAN+SOC single point with band energies, 2 runs (12 atoms, 3×3×3 k-mesh): 29 s (bands at 12 k-points) and 30 s (with a search for the band edges over many further k-points) on 4 vCPUs (AMD EPYC 9R45).", "Together these used 13 vCPU-minutes."]}}